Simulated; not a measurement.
{"title": "HF turning NH₂ into NH₃, with H₂O as the proton's relay, on AlN(10-10), with one NH₂ on each top Al and one H on each top N", "sort": "an anion's removal by an acid", "process": "chemical etching, by neutral molecules or atoms in a vacuum, with no ions, light or solvent", "equation": "*Al + *NH₂ + HF(g) + H₂O(g) → *Al–F + H₂O(g) + NH₃(g)", "notation": "A star marks an atom that is bound to the rest of the solid, a dot a dangling bond, and (g) one molecule or atom in the gas.", "surface": "AlN(10-10), with one NH₂ on each top Al and one H on each top N.", "molecules": ["HF, hydrogen fluoride", "H₂O, water"], "series": [{"series": "A molecule parts over two of the surface's atoms (the proton's relay: H₂O; the surface: AlN(10-10), with one NH₂ on each top Al and one H on each top N; the atoms to which its halves are drawn: Al and NH₂)", "what_changes": "the etchant", "here": "HF"}, {"series": "A molecule parts over two of the surface's atoms (the etchant: HF; the surface: AlN(10-10), with one NH₂ on each top Al and one H on each top N; the atoms to which its halves are drawn: Al and NH₂)", "what_changes": "the proton's relay", "here": "H₂O"}, {"series": "A molecule parts over two of the surface's atoms (the etchant: HF; the proton's relay: H₂O; the atoms to which its halves are drawn: a cation and NH₂)", "what_changes": "the surface and its site", "here": "AlN(10-10), with one NH₂ on each top Al and one H on each top N; Al and NH₂"}], "method": {"slab": "The slab was cut from the bulk crystal, with 4 bilayers and the same ending on its back. That and the lowest 2 bilayers are held. The best arrangements from annealing with the learned potential PET-MAD-S were at most 0.01 eV lower in DFT. For this record DFT relaxed all but the 72 held atoms of the slab's 144 (Al₄₈N₆₀H₃₆), in a periodic cell of 10.56 by 9.95 Å at 118° (0.93 nm²) that is 30 Å high. The cell's sides and the held atoms' places were set beforehand, with our DFT code, another plane-wave PAW code.", "dft": "Plane-wave PAW DFT in VASP 6.6.1, with a cutoff of 500 eV, the Γ point alone, Gaussian smearing of 0.01 eV and a dipole correction. Each gas is one molecule in a box, at the same cutoff. The PAW datasets are VASP's Al, F_GW_new, H_GW, N_GW_new and O_GW_new, whose projectors are applied in real space on slabs. Structures were converged on r²SCAN+rVV10's own forces, to 0.03 eV/Å unless a doubt says otherwise, by our optimiser, in which a learned potential only chooses the next point. Each energy is then a single point from a fresh start, with its total moment held at a whole number. Where a closed shell on a slab had orbitals that polarise easily, or a narrow gap, a start with opposed moments was tried too, and a triplet if that won, if the gap was narrow or, in r²SCAN+rVV10, if one atom had filled and empty levels close together. A molecule with a small gap was tried at other total moments. Other methods began from r²SCAN+rVV10's moments, and on a slab kept an open shell's total. The lowest state is given, and that search can miss a lower one. The values in HSE06-D3(BJ), rev-vdW-DF2 and RPBE are such single points on r²SCAN+rVV10's structures, and not those methods' own minima or saddles. RPBE has no dispersion term, so can put a state that dispersion binds, as it does a large adsorbed molecule, far too high. Short launches in RPBE start each run, seed its spins, and print the charges of r²SCAN+rVV10's orbitals, which they then hold still. Their energies and forces, of which VASP can warn, aren't used. HSE06's exact exchange is on VASP's coarser grid (PRECFOCK = Fast), which by an estimate puts about 1% of such cases off by 0.02 to 0.05 eV, or over 10% of a small value.", "search": "Paths were searched with the potential PET-MAD (PET-MAD-S 1.6, learned from r²SCAN without spin), with D3(BJ) added. From 3 choices of reacting atoms it relaxed 179 poses with the bonds half made, tried to climb from 27 of them to saddles, and drove the bonds from 16 other starts, and found 24 paths, repeats included. The choices were of these sorts: over two bonded atoms; over two atoms that aren't bonded. 8 of the lowest paths were then tried in DFT. The record gives one that runs downhill from the gas if there is one, and otherwise the lowest, preferring those without side reactions. Each saddle has a negative curvature in DFT, and was followed down on both sides. A lower path, or another reaction altogether, may exist. Any barrier between the gas and the path's start wasn't searched for in DFT. Beside those counts, a second search from 40 new starts, with another learned potential, offered DFT two further paths. The lowest product was also sought by a second search, from new starts.", "zero_point_terms": "They are harmonic, from the vibrations of 13 atoms at and around the reacting bonds, with all the others held. DFT's are from central differences of 0.03 Å, which soften the turning of an X–H, so that a free H₂'s or HF's reads up to about 200i cm⁻¹. "}, "known_errors": ["This sort of step hasn't been checked against measurements. Where 17 saddles from the same search were set against experiments, mostly for small molecules on silicon and metals, r²SCAN+rVV10's energy from the gas was off by 0.38 eV on average (70% of their mean size), and too low in 16. These checks, and any counts of repeated searches, are from calculations in our DFT code, another code. The quickest 26 of 28 steps that were searched afresh in both codes had the same sort of outcome, though in one a search found only a part of the path. Their r²SCAN+rVV10 barriers and other energies differed by a mean 0.018 eV (under 2%), and by at most 0.05 eV but for two reaction energies (0.13 and 0.28 eV), whose searches probably found different products. The other 2 weren't compared.", "In a random 44 steps with a whole barrier, a harder search from another seed moved that by a mean 0.04 eV (3%), and lowered no highest saddle by over 0.05 eV, but in two it found only a barrier 0.3 or 0.5 eV (5 or 48%) higher. Of eight with a partial or stray path, it lowered one by 1.05 eV (75% of those barriers' mean). Of 11 with no barrier, it gave a saddle in one. ", "Energies are electronic ones, extrapolated to no smearing, with no zero-point, thermal or entropy terms and no spin–orbit coupling. They hold for this slab and coverage, and the slab's size wasn't varied for this case."], "reacting_bonds": {"mechanism_searched": "The molecule's F goes to Al. Its H goes to NH₂, which leaves as NH₃. The proton goes by way of H₂O, which takes it and gives up one of its own.", "site_and_mechanism": "over two bonded atoms", "bonds_to_form": ["Al85–F145", "O147–H146", "N97–H148"], "bonds_to_break": ["F145–H146", "O147–H148"], "bonds_free_to_break_or_stay": ["N97–Al85"]}, "outcome": "Two saddles were found on the path.", "values": [{"quantity": "barrier", "definition": "The energy of saddle 2 less that of intermediate 1. It's the path's largest rise from a minimum to a later saddle.", "eV": {"r²SCAN+rVV10": 0.32, "HSE06-D3(BJ)": 0.41, "rev-vdW-DF2": 0.4, "RPBE": 0.51}, "agreement": "The slab's 3 methods with dispersion span 0.09 eV, or 28% of r²SCAN+rVV10's value.", "zero_point_term_to_add_eV": {"r²SCAN+rVV10": 0.02}}, {"quantity": "saddle's energy from the gas", "definition": "The energy of saddle 2 less that of the reactants apart. It's negative where the saddle lies below the gas's level.", "eV": {"r²SCAN+rVV10": -1.33, "HSE06-D3(BJ)": -1.12, "rev-vdW-DF2": -1.16, "RPBE": -0.26}, "agreement": "The slab's 3 methods with dispersion agree on the sign, and span 0.21 eV, or 16% of r²SCAN+rVV10's value. RPBE, without dispersion, has the same sign as r²SCAN+rVV10.", "zero_point_term_to_add_eV": {"r²SCAN+rVV10": 0.27}}, {"quantity": "reverse barrier", "definition": "The energy of saddle 2 less that of the path's end. It's the largest such rise on the way back from the path's end.", "eV": {"r²SCAN+rVV10": 0.31, "HSE06-D3(BJ)": 0.28, "rev-vdW-DF2": 0.26, "RPBE": 0.23}, "agreement": "The slab's 3 methods with dispersion span 0.05 eV, or 16% of r²SCAN+rVV10's value.", "zero_point_term_to_add_eV": {"r²SCAN+rVV10": -0.01}}, {"quantity": "adsorption energy", "definition": "The energy of the path's start less that of the reactants apart. It's negative where the gas binds, before it reacts. Only places near the reacting sites were searched.", "eV": {"r²SCAN+rVV10": -1.51, "HSE06-D3(BJ)": -1.4, "rev-vdW-DF2": -1.41, "RPBE": -0.71}, "agreement": "The slab's 3 methods with dispersion agree on the sign, and span 0.11 eV, or 7% of r²SCAN+rVV10's value. RPBE, without dispersion, has the same sign as r²SCAN+rVV10.", "zero_point_term_to_add_eV": {"r²SCAN+rVV10": 0.17}}, {"quantity": "reaction energy", "definition": "The energy of the products apart less that of the reactants apart. It's negative where the step releases energy. The surface after was relaxed from this path's end, and may not be in its lowest form.", "eV": {"r²SCAN+rVV10": -1.44, "HSE06-D3(BJ)": -1.31, "rev-vdW-DF2": -1.37, "RPBE": -1.56}, "agreement": "The slab's 3 methods with dispersion agree on the sign, and span 0.13 eV, or 9% of r²SCAN+rVV10's value. RPBE, without dispersion, has the same sign as r²SCAN+rVV10.", "zero_point_term_to_add_eV": {"r²SCAN+rVV10": 0.04}}, {"quantity": "reaction energy before anything leaves", "definition": "The energy of the path's end less that of the reactants apart.", "eV": {"r²SCAN+rVV10": -1.65, "HSE06-D3(BJ)": -1.4, "rev-vdW-DF2": -1.42, "RPBE": -0.48}, "agreement": "The slab's 3 methods with dispersion agree on the sign, and span 0.25 eV, or 15% of r²SCAN+rVV10's value. RPBE, without dispersion, has the same sign as r²SCAN+rVV10.", "zero_point_term_to_add_eV": {"r²SCAN+rVV10": 0.29}}, {"quantity": "desorption energy of what leaves", "definition": "The energy of the products apart less that of the path's end. It includes the surface's relaxation afterwards, and no barrier to it was searched for.", "eV": {"r²SCAN+rVV10": 0.21, "HSE06-D3(BJ)": 0.09, "rev-vdW-DF2": 0.05, "RPBE": -1.08}, "agreement": "The slab's 3 methods with dispersion agree on the sign, and span 0.16 eV, or 76% of r²SCAN+rVV10's value. RPBE, without dispersion, has the opposite sign to r²SCAN+rVV10.", "zero_point_term_to_add_eV": {"r²SCAN+rVV10": -0.25}}], "rate_constants": {"about": "log₁₀ of rates in s⁻¹ over one saddle at one site, by harmonic transition-state theory. Each takes its method's energies, and r²SCAN+rVV10's quantum vibrations of the atoms that the zero-point terms cover, with those under 50 cm⁻¹ raised to that. The spread is that of the methods with dispersion. It isn't the whole error, since tunnelling, other paths, anharmonic motion and the other atoms' entropy are left out. None is given where a barrier is too low for the theory, or from a molecule that the method binds by under 3kT. They haven't been checked against measurements, and aren't rates of growth or etching.", "tables": [{"of": "From intermediate 1 over saddle 2.", "rates": [{"celsius": 25, "log10_per_second": {"r²SCAN+rVV10": 6.8, "HSE06-D3(BJ)": 5.2, "rev-vdW-DF2": 5.4, "RPBE": 3.6}, "spread_in_decades": 1.6}, {"celsius": 250, "log10_per_second": {"r²SCAN+rVV10": 9.4, "HSE06-D3(BJ)": 8.5, "rev-vdW-DF2": 8.6, "RPBE": 7.5}, "spread_in_decades": 0.9}, {"celsius": 600, "log10_per_second": {"r²SCAN+rVV10": 10.8, "HSE06-D3(BJ)": 10.2, "rev-vdW-DF2": 10.3, "RPBE": 9.7}, "spread_in_decades": 0.6}]}]}, "notes": ["A separate search over sites and conformers found no product of this equation alone that lies more than 0.05 eV below this path's."], "states": {"about": "All of these are r²SCAN+rVV10's, unless a key names another method. An atom's number is its place in the cell, and a bonded neighbour is any atom within about 1.3 times the sum of the covalent radii, which at a saddle can be a mere contact. Energies count from the surface before the step, with any arriving gas far away. An imaginary wavenumber is from DFT's curvature along a direction that the optimiser's model gave, so its size is roughly a lower limit. Stiff vibrations are the harmonic ones above 1300 cm⁻¹, of the atoms around the reacting bonds alone. A slab's gap and edges are those of the whole thin slab at its k-points, surface states and underside included, so they aren't the material's own. Where a molecule has no bound empty level, its LUMO is a state of its box. The dipole is the whole cell's, and is positive where its positive end is on top. Bader's charges are from VASP's smooth valence density, in basins that critic2 found, and in tests lay up to 0.23 e from those of our DFT code (about 6% of Si's, and 10% of H's). ", "in_order": [{"state": "the surface before the step", "is": "a minimum", "lengths_Å": {"N97–Al85": 1.83}, "stiff_vibrations_per_cm": [1569, 3300, 3454, 3557], "bonded_neighbours_Å": {"Al85": "N97 1.83, N81 1.89, N91 1.90, N79 1.90", "N97": "H99 1.01, H98 1.02, Al85 1.83"}, "bader_charges_e": {"Al85": 2.42, "N97": -1.63}, "gap_eV": {"r²SCAN+rVV10": 4.14, "HSE06-D3(BJ)": 4.92}, "band_edges_from_the_vacuum_eV": {"r²SCAN+rVV10": {"highest_filled": -5.28, "lowest_empty": -1.13}, "HSE06-D3(BJ)": {"highest_filled": -5.92, "lowest_empty": -1.0}}, "dipole_e_Å": 0.0}, {"state": "the first arriving gas", "is": "a molecule of HF", "lengths_Å": {"F145–H146": 0.92}, "stiff_vibrations_per_cm": [4055], "bonded_neighbours_Å": {"F145": "H146 0.92", "H146": "F145 0.92"}, "bader_charges_e": {"F145": -0.77, "H146": 0.77}, "homo_lumo_gap_eV": {"r²SCAN+rVV10": 9.72, "HSE06-D3(BJ)": 10.73}}, {"state": "the second arriving gas", "is": "a molecule of H₂O", "lengths_Å": {"O147–H148": 0.96}, "stiff_vibrations_per_cm": [1629, 3778, 3882], "bonded_neighbours_Å": {"O147": "H148 0.96, H149 0.96", "H148": "O147 0.96"}, "bader_charges_e": {"O147": -1.25, "H148": 0.62}, "homo_lumo_gap_eV": {"r²SCAN+rVV10": 7.19, "HSE06-D3(BJ)": 7.95}}, {"state": "the path's start", "is": "a minimum", "energy_eV": -1.51, "lengths_Å": {"Al85–F145": 4.5, "O147–H146": 1.33, "N97–H148": 1.76, "F145–H146": 1.05, "O147–H148": 1.01, "N97–Al85": 1.84}, "bonded_neighbours_Å": {"Al85": "N97 1.84, N81 1.89, N79 1.89, N91 1.90", "N97": "H98 1.01, H99 1.02, Al85 1.84", "F145": "H146 1.05", "H146": "F145 1.05", "O147": "H149 1.00, H148 1.01", "H148": "O147 1.01"}, "bader_charges_e": {"Al85": 2.41, "N97": -1.64, "F145": -0.81, "H146": 0.72, "O147": -1.32, "H148": 0.64, "sum over the atoms from the gas": -0.12}, "gap_eV": {"r²SCAN+rVV10": 4.01, "HSE06-D3(BJ)": 4.77}, "dipole_e_Å": -0.42}, {"state": "saddle 1", "is": "a saddle", "energy_eV": -1.45, "lengths_Å": {"Al85–F145": 4.34, "O147–H146": 1.13, "N97–H148": 1.36, "F145–H146": 1.22, "O147–H148": 1.17, "N97–Al85": 1.87}, "angles_deg": {"H146–F145–Al85": 60, "N97–Al85–F145": 56, "F145–H146–O147": 173, "H148–O147–H146": 103, "O147–H148–N97": 171, "Al85–N97–H148": 110}, "imaginary_wavenumber_per_cm": 710, "bonded_neighbours_Å": {"Al85": "N97 1.87, N81 1.88, N79 1.88, N91 1.89", "N97": "H98 1.02, H99 1.03, Al85 1.87", "F145": "H146 1.22", "H146": "O147 1.13, F145 1.22", "O147": "H149 0.99, H146 1.13, H148 1.17", "H148": "O147 1.17"}, "bader_charges_e": {"Al85": 2.41, "N97": -1.61, "F145": -0.81, "H146": 0.7, "O147": -1.3, "H148": 0.59}, "gap_eV": {"r²SCAN+rVV10": 3.87, "HSE06-D3(BJ)": 4.62}, "dipole_e_Å": -0.46}, {"state": "intermediate 1", "is": "a minimum", "energy_eV": -1.65, "lengths_Å": {"Al85–F145": 4.18, "O147–H146": 1.01, "N97–H148": 1.06, "F145–H146": 1.53, "O147–H148": 1.67, "N97–Al85": 1.92}, "bonded_neighbours_Å": {"Al85": "N81 1.86, N79 1.86, N91 1.88, N97 1.92", "N97": "H98 1.02, H99 1.04, H148 1.06, Al85 1.92", "F145": "none", "H146": "O147 1.01", "O147": "H149 0.98, H146 1.01", "H148": "N97 1.06"}, "bader_charges_e": {"Al85": 2.41, "N97": -1.58, "F145": -0.83, "H146": 0.69, "O147": -1.36, "H148": 0.56}, "gap_eV": {"r²SCAN+rVV10": 3.7, "HSE06-D3(BJ)": 4.45}, "dipole_e_Å": -0.53}, {"state": "saddle 2", "is": "a saddle", "energy_eV": -1.33, "lengths_Å": {"Al85–F145": 2.8, "O147–H146": 0.99, "N97–H148": 1.04, "F145–H146": 1.61, "O147–H148": 1.82, "N97–Al85": 1.94}, "angles_deg": {"H146–F145–Al85": 98, "N97–Al85–F145": 63, "F145–H146–O147": 156, "H148–O147–H146": 74, "O147–H148–N97": 166, "Al85–N97–H148": 106}, "bonded_neighbours_Å": {"Al85": "N79 1.86, N91 1.87, N81 1.88, N97 1.94", "N97": "H99 1.02, H98 1.03, H148 1.04, Al85 1.94", "F145": "none", "H146": "O147 0.99", "O147": "H149 0.98, H146 0.99", "H148": "N97 1.04"}, "bader_charges_e": {"Al85": 2.42, "N97": -1.52, "F145": -0.86, "H146": 0.67, "O147": -1.35, "H148": 0.53}, "gap_eV": {"r²SCAN+rVV10": 4.15, "HSE06-D3(BJ)": 4.92}, "dipole_e_Å": -0.27}, {"state": "the path's end", "is": "a minimum", "energy_eV": -1.65, "lengths_Å": {"Al85–F145": 1.96, "O147–H146": 0.97, "N97–H148": 1.03, "F145–H146": 1.9, "O147–H148": 2.0, "N97–Al85": 2.01}, "bonded_neighbours_Å": {"Al85": "N79 1.89, N91 1.90, N81 1.98, N97 2.01, F145 1.96", "N97": "H99 1.02, H148 1.03, H98 1.04, Al85 2.01", "F145": "Al85 1.96, Al90 1.98", "H146": "O147 0.97", "O147": "H146 0.97, H149 0.99", "H148": "N97 1.03"}, "bader_charges_e": {"Al85": 2.45, "N97": -1.48, "F145": -0.91, "H146": 0.65, "O147": -1.34, "H148": 0.5}, "gap_eV": {"r²SCAN+rVV10": 3.89, "HSE06-D3(BJ)": 4.65}, "dipole_e_Å": 0.02, "other_bonds_since_the_reactants": "Al90–F145 formed"}, {"state": "the surface after the step", "is": "a minimum", "lengths_Å": {"Al85–F145": 1.69}, "stiff_vibrations_per_cm": [3278], "bonded_neighbours_Å": {"Al85": "F145 1.69, N79 1.87, N81 1.87, N91 1.88", "F145": "Al85 1.69"}, "bader_charges_e": {"Al85": 2.44, "F145": -0.87}, "gap_eV": {"r²SCAN+rVV10": 4.18, "HSE06-D3(BJ)": 4.92}, "band_edges_from_the_vacuum_eV": {"r²SCAN+rVV10": {"highest_filled": -5.55, "lowest_empty": -1.38}, "HSE06-D3(BJ)": {"highest_filled": -6.23, "lowest_empty": -1.31}}, "dipole_e_Å": -0.14}, {"state": "the first leaving gas", "is": "a molecule of H₂O", "lengths_Å": {"O147–H146": 0.96}, "stiff_vibrations_per_cm": [1630, 3777, 3881], "bonded_neighbours_Å": {"H146": "O147 0.96", "O147": "H149 0.96, H146 0.96"}, "bader_charges_e": {"H146": 0.61, "O147": -1.22}, "homo_lumo_gap_eV": {"r²SCAN+rVV10": 7.2, "HSE06-D3(BJ)": 7.96}}, {"state": "the second leaving gas", "is": "a molecule of NH₃", "lengths_Å": {"N97–H148": 1.01}, "stiff_vibrations_per_cm": [1662, 1662, 3443, 3565, 3565], "bonded_neighbours_Å": {"N97": "H148 1.01, H98 1.01, H99 1.01", "H148": "N97 1.01"}, "bader_charges_e": {"N97": -1.2, "H148": 0.39}, "homo_lumo_gap_eV": {"r²SCAN+rVV10": 6.21, "HSE06-D3(BJ)": 6.76}}]}, "structures": {"about": "Positions in Å of the reacting groups and the atoms that hold them, with the vacuum along +z. The minima and saddles are r²SCAN+rVV10's. The slab is periodic in its plane, so two bonded atoms may be printed a cell apart.", "the path's start": "N79 -3.24 6.07 16.60; N81 -0.50 7.53 16.61; Al85 -2.14 7.30 17.51; Al90 -4.87 5.81 17.53; N91 -3.03 8.97 17.39; N97 -1.98 6.92 19.31; H98 -1.05 6.80 19.71; H99 -2.57 6.16 19.64; F145 -5.48 7.81 20.48; H146 -4.55 8.27 20.64; O147 -3.36 8.85 20.71; H148 -2.75 8.23 20.19; H149 -3.50 9.70 20.20", "saddle 1": "N79 -3.23 6.07 16.59; N81 -0.50 7.53 16.61; Al85 -2.15 7.31 17.49; Al90 -4.87 5.81 17.52; N91 -3.03 8.97 17.39; N97 -2.02 6.97 19.33; H98 -1.09 6.84 19.71; H99 -2.61 6.17 19.60; F145 -5.44 7.84 20.27; H146 -4.34 8.30 20.53; O147 -3.29 8.73 20.64; H148 -2.63 7.98 20.02; H149 -3.38 9.62 20.23", "saddle 2": "N79 -3.24 6.06 16.64; N81 -0.51 7.53 16.60; Al85 -2.16 7.32 17.48; Al90 -4.86 5.85 17.65; N91 -3.01 8.99 17.39; N97 -1.69 6.94 19.33; H98 -0.69 6.81 19.50; H99 -2.27 6.19 19.71; F145 -4.22 7.50 19.37; H146 -3.53 8.54 20.37; O147 -2.83 9.18 20.67; H148 -1.96 7.79 19.87; H149 -3.17 10.02 20.30", "the path's end": "N79 -3.22 6.03 16.61; N81 -0.55 7.53 16.65; Al85 -2.25 7.30 17.63; Al90 -4.81 5.87 17.71; N91 -3.01 9.02 17.39; N97 -1.39 6.95 19.41; H98 -0.36 7.02 19.48; H99 -1.76 6.11 19.84; F145 -3.74 7.06 18.88; H146 -3.64 8.36 20.27; O147 -3.09 9.06 20.65; H148 -1.76 7.73 19.99; H149 -3.47 9.88 20.25"}, "run_times": ["search for the step's paths with the learned potential PET-MAD and D3(BJ) (149 atoms): 5,693 s on 16 vCPUs (AMD EPYC).", "starts for a second search with the learned potential PET-MAD and D3(BJ) (149 atoms): 280 s on 8 vCPUs (Intel Xeon).", "searches for saddles and their ends with a learned potential, and not DFT (149 atoms): 65 s on one shared H100.", "single points on a second search's paths with the learned potential PET-MAD and D3(BJ) (149 atoms): 430 s on 4 vCPUs (AMD EPYC).", "r²SCAN+rVV10 relaxation in VASP, with the learned potential PET-MAD choosing the steps, 12 runs (142 to 149 atoms): 191 to 981 s each on 32 vCPUs (AMD EPYC, Intel Xeon).", "r²SCAN+rVV10 single point in VASP, after a rough start in RPBE, 17 runs (142 to 149 atoms): 238 to 315 s each on 32 vCPUs (AMD EPYC, Intel Xeon).", "r²SCAN+rVV10 relaxation of a molecule in VASP, with the learned potential PET-MAD choosing the steps, 5 runs (2 to 4 atoms): 79 to 112 s each on 8 vCPUs (AMD EPYC).", "r²SCAN+rVV10 single point of a molecule in VASP, after a rough start in RPBE, 5 runs (2 to 4 atoms): 83 to 101 s each on 8 vCPUs (AMD EPYC, Intel Xeon).", "r²SCAN+rVV10 search for saddles and their ends in VASP, with the learned potential PET-MAD choosing the steps (149 atoms): 7,387 s on 32 vCPUs (AMD EPYC).", "search for the lowest product with the learned potential PET-MAD and D3(BJ), 2 runs (146 to 149 atoms): 367 to 508 s each on 16 vCPUs (AMD EPYC).", "first guesses at the step's saddles with the learned potential PET-MAD and D3(BJ) (146 atoms): 329 s on 16 vCPUs (Intel Xeon).", "relaxations with a learned potential, and not DFT (142 atoms): 28 s on one shared H100.", "relaxations with the learned potential PET-MAD and D3(BJ) (142 atoms): 52 s on 8 vCPUs (Intel Xeon).", "rev-vdW-DF2 single point of a molecule in VASP, after a rough start in RPBE, 4 runs (2 to 4 atoms): 33 to 40 s each on 8 vCPUs (AMD EPYC, Intel Xeon).", "RPBE single point of a molecule in VASP, after a rough start in RPBE, 4 runs (2 to 4 atoms): 18 to 20 s each on 8 vCPUs (AMD EPYC, Intel Xeon).", "HSE06-D3(BJ) single point of a molecule in VASP, after a rough start in RPBE, 4 runs (2 to 4 atoms): 25 to 31 s each on 8 vCPUs (AMD EPYC, Intel Xeon).", "rev-vdW-DF2 single point in VASP, after a rough start in RPBE, 7 runs (142 to 149 atoms): 113 to 221 s each on 16 vCPUs (AMD EPYC, Intel Xeon).", "RPBE single point in VASP, after a rough start in RPBE, 7 runs (142 to 149 atoms): 103 to 197 s each on 16 vCPUs (AMD EPYC, Intel Xeon).", "HSE06-D3(BJ) single point in VASP, after a rough start in RPBE, 7 runs (142 to 149 atoms): 213 to 434 s each on 32 vCPUs (AMD EPYC, Intel Xeon).", "r²SCAN+rVV10 force constants by finite differences in VASP, 7 runs (142 to 149 atoms): 2,823 to 5,654 s each on 32 vCPUs (AMD EPYC, Intel Xeon).", "r²SCAN+rVV10 force constants by finite differences in VASP, 4 runs (2 to 4 atoms): 263 to 451 s each on 8 vCPUs (AMD EPYC, Intel Xeon)."]}